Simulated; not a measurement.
{"material": "amorphous SiZrO₄ on monolayer MoTe₂", "family": "amorphous insulators on monolayer channels", "design": {"channel": "MoTe2", "host": "Zr", "guest": "Si", "share": 0.5, "nitrogen": 0}, "what": "one periodic stack of amorphous SiZrO₄ and monolayer MoTe₂, with two interfaces", "formula": "Mo12Zr24H8O100Si24Te24", "method": "A stack is periodic, with one perfect trigonal prismatic sheet of 12 formula units between the two faces of a film of the insulator. The film was melted and quenched alone by the learned potential PET-MAD, with every mass set to 25 u, and four hydrogens on each face, which extra anions balance (two H₂O in an oxide). Restraints kept it within 21 Å, the anions apart, and each hydrogen on an anion near its face. That potential, with D3's dispersion, laid the sheet on the film and set the stack's height. Then r²SCAN+rVV10 relaxed its atoms for up to about eight steps at Γ, and r²SCAN at one other k-point lined up the sheet and the film's middle by the potentials at their atoms. The insulator's edges are medians over 6 cells of the glass alone, which PET-MAD quenched and r²SCAN relaxed. They are from PBE0 with 1/ε∞ of exact exchange, in one snapshot of PET-MAD's zero-point and 300 K vibrations. The sheet is cut from the 2H crystal, as r²SCAN+rVV10 relaxes that. Its edges are the free sheet's in HSE06, each moved as spin–orbit coupling moves r²SCAN's. The code is our DFT code, but for the crystal, the spin–orbit shifts and the glass's ε∞, which are VASP's.", "check_against_measurements": {"summary": "This method failed its check, against 20 barriers for holes by photoemission on MoS₂ and WS₂ of one or more layers. A change of insulator was 1.31 eV off (root mean square), where 0.5 was allowed and predicting no change gives 1.28. The values were 1.0 eV off, and the worst, one each of TiO₂ and ZnO, 2.5 eV. Three changes of channel on silica were 0.95 eV off, against 0.57. Six conduction edges by internal photoemission were from 0.4 eV too low to 1.4 eV too high. These figures are from before hydrogen was tethered to the anions in the melt. The channel's gap, which the barrier for electrons subtracts, is unchecked, as are the density, the permittivity and the bonds.", "properties": {}}, "caveats": ["The barriers rest on the dipoles of the film's faces, which the potential and the assumed amount of hydrogen set, and the standard errors leave that out. The potential feels no long-range field, and nothing keeps a film unpolarised. So a stack's barriers are for the film's middle, between faces whose own can differ by 2 eV. An insulator that is grown on a sheet may meet it quite differently, and its screening of the sheet's gap isn't included.", "A stack has a gap if r²SCAN gives it over 0.3 eV at its one k-point. The others are averaged in, and the mean is unsound if they are the majority.", "By our own rule, a cell is partly crystallised if its cations' strongest Bragg peak is over half a perfect crystal's. Glassy ones have 0.15 to 0.4 of it, and some lie between.", "The hybrid's gaps of these glasses can miss those of real films by about 2 eV either way. Silica's is 9.9 eV against a measured 8.9 (Afanas'ev and Stesmans, 2000).", "The quick quench leaves defects in some films, such as molecules of water, or silicon with under four anions."], "against_photoemission": "This very pair wasn't compared. In the check's SiO₂ on multilayer MoTe₂, the insulator's conduction edge over the channel's valence edge is 0.28 eV below one group's measured value. This design may miss by another amount.", "this_stack": {"electron_barrier_ev": 1.746, "hole_barrier_ev": 4.189, "r2scan_gap_at_one_k_point_ev": 1.507}, "mean_of_all_stacks": {"electron_barrier_ev": 1.732, "hole_barrier_ev": 4.203, "percent_with_a_gap": 100.0}, "partly_crystallised": false, "strongest_bragg_peak_of_the_cations": 0.215, "closest_pair_across_without_hydrogen": {"atoms": "Te–O", "angstrom": 3.05}, "hydrogens_on_no_anion": 0, "oxygens_with_two_or_more_hydrogens": 0, "silicons_with_under_four_anions": 0, "quench_ps": 14.4, "structure_from_learned_potential": {"lattice_angstrom": [[12.271, 0.0, 0.0], [-6.135, 10.627, 0.0], [0.0, 0.0, 26.728]], "sites_fractional": [["Mo", 0.1631, 0.6702, 0.0685], ["Te", 0.8275, 0.3336, 0.0022], ["Te", 0.8247, 0.3339, 0.1344], ["Mo", 0.328, 0.0018, 0.0684], ["Te", 0.997, 0.6724, 0.0025], ["Te", 0.9954, 0.6678, 0.1361], ["Mo", 0.1628, 0.1698, 0.0691], ["Te", 0.8301, 0.8374, 0.0017], ["Te", 0.8268, 0.8352, 0.136], ["Mo", 0.3306, 0.5026, 0.0671], ["Te", 0.9947, 0.1695, 0.0029], ["Te", 0.9951, 0.1695, 0.1363], ["Mo", 0.4954, 0.8352, 0.0679], ["Te", 0.1611, 0.5023, 0.0011], ["Te", 0.1667, 0.5048, 0.1344], ["Mo", 0.4939, 0.3347, 0.0675], ["Te", 0.1605, 0.0019, 0.0018], ["Te", 0.1627, 0.003, 0.1363], ["Mo", 0.6617, 0.6695, 0.0679], ["Te", 0.3273, 0.3339, 0.0], ["Te", 0.3301, 0.3374, 0.1352], ["Mo", 0.8271, 0.0022, 0.0691], ["Te", 0.4961, 0.6691, 0.9999], ["Te", 0.4951, 0.6686, 0.1352], ["Mo", 0.6592, 0.1662, 0.0679], ["Te", 0.3283, 0.8354, 0.0008], ["Te", 0.3293, 0.8357, 0.1357], ["Mo", 0.829, 0.503, 0.0682], ["Te", 0.4934, 0.1672, 0.0002], ["Te", 0.4944, 0.169, 0.1351], ["Mo", 0.9952, 0.8364, 0.0697], ["Te", 0.6617, 0.5016, 0.0008], ["Te", 0.661, 0.5016, 0.1344], ["Mo", 0.9953, 0.3366, 0.0691], ["Te", 0.6621, 0.0016, 0.0005], ["Te", 0.6599, 0.0012, 0.1358], ["O", 0.9873, 0.9166, 0.8383], ["O", 0.8214, 0.9409, 0.5279], ["Zr", 0.6369, 0.9727, 0.8501], ["Si", 0.2497, 0.9806, 0.3862], ["O", 0.6558, 0.5832, 0.6337], ["O", 0.0788, 0.407, 0.3094], ["Si", 0.0471, 0.0448, 0.3429], ["Si", 0.3548, 0.6823, 0.6605], ["Si", 0.4521, 0.352, 0.8426], ["Zr", 0.5147, 0.2731, 0.7275], ["Zr", 0.1341, 0.1299, 0.8287], ["O", 0.533, 0.2248, 0.655], ["O", 0.9865, 0.7164, 0.444], ["Si", 0.9614, 0.9865, 0.6485], ["O", 0.8598, 0.4274, 0.3005], ["O", 0.437, 0.3682, 0.6958], ["O", 0.3152, 0.0672, 0.7002], ["O", 0.3777, 0.3365, 0.3057], ["O", 0.5321, 0.8991, 0.7902], ["O", 0.9811, 0.4985, 0.6171], ["O", 0.1228, 0.8333, 0.7286], ["Zr", 0.8822, 0.7642, 0.3025], ["O", 0.5728, 0.9129, 0.4995], ["Zr", 0.6595, 0.8173, 0.4969], ["O", 0.5189, 0.1066, 0.581], ["O", 0.9925, 0.4275, 0.2239], ["O", 0.9302, 0.9848, 0.3821], ["Zr", 0.6877, 0.5176, 0.5724], ["O", 0.8253, 0.1533, 0.4492], ["Si", 0.4264, 0.6148, 0.4054], ["O", 0.1168, 0.9117, 0.5335], ["O", 0.0541, 0.1942, 0.7718], ["Zr", 0.0501, 0.4666, 0.677], ["O", 0.3382, 0.8884, 0.5328], ["O", 0.3486, 0.7575, 0.7077], ["O", 0.874, 0.6116, 0.5628], ["O", 0.8104, 0.4769, 0.4134], ["Zr", 0.1158, 0.4829, 0.4548], ["O", 0.5158, 0.7321, 0.3688], ["O", 0.5089, 0.0027, 0.6786], ["O", 0.8346, 0.8529, 0.6477], ["O", 0.301, 0.9047, 0.802], ["Si", 0.4878, 0.7178, 0.3079], ["O", 0.8134, 0.6762, 0.2394], ["O", 0.6436, 0.2319, 0.3566], ["O", 0.4907, 0.1257, 0.776], ["O", 0.2864, 0.5992, 0.3999], ["Si", 0.5247, 0.1756, 0.3964], ["O", 0.9165, 0.1859, 0.5413], ["O", 0.2357, 0.5333, 0.6658], ["Zr", 0.845, 0.1107, 0.7681], ["Zr", 0.1239, 0.8741, 0.8149], ["O", 0.4849, 0.5876, 0.2912], ["O", 0.2672, 0.8892, 0.6271], ["Si", 0.906, 0.5971, 0.8681], ["O", 0.4771, 0.2504, 0.8713], ["O", 0.3397, 0.7288, 0.6053], ["O", 0.5353, 0.3934, 0.7909], ["O", 0.8843, 0.2184, 0.3448], ["Si", 0.4801, 0.2996, 0.4782], ["O", 0.0912, 0.62, 0.2896], ["O", 0.5372, 0.3027, 0.4219], ["O", 0.9586, 0.0795, 0.6926], ["O", 0.0505, 0.5692, 0.3922], ["O", 0.478, 0.6309, 0.4635], ["Zr", 0.3589, 0.4382, 0.6563], ["O", 0.7082, 0.1936, 0.5194], ["O", 0.9224, 0.5057, 0.908], ["O", 0.0842, 0.1905, 0.331], ["O", 0.1234, 0.7063, 0.5675], ["Si", 0.9425, 0.6072, 0.4034], ["O", 0.142, 0.0285, 0.7645], ["O", 0.2302, 0.4546, 0.5007], ["O", 0.5919, 0.8349, 0.2751], ["Zr", 0.7379, 0.1266, 0.3875], ["Si", 0.003, 0.6974, 0.7073], ["Si", 0.6319, 0.226, 0.6126], ["O", 0.037, 0.5872, 0.7196], ["O", 0.4345, 0.4942, 0.3827], ["Zr", 0.418, 0.0761, 0.8457], ["Si", 0.9482, 0.0723, 0.5406], ["Si", 0.9883, 0.6289, 0.5975], ["O", 0.8367, 0.6727, 0.8946], ["O", 0.4688, 0.6476, 0.6596], ["O", 0.2336, 0.9683, 0.447], ["O", 0.0884, 0.3468, 0.4032], ["O", 0.6903, 0.3982, 0.7237], ["Zr", 0.532, 0.0484, 0.5084], ["Zr", 0.2157, 0.084, 0.5123], ["O", 0.9921, 0.7058, 0.6478], ["O", 0.5144, 0.0134, 0.883], ["O", 0.5644, 0.0904, 0.4301], ["Si", 0.1667, 0.9819, 0.7119], ["Zr", 0.7273, 0.5386, 0.7715], ["O", 0.5679, 0.4283, 0.5105], ["O", 0.7079, 0.9625, 0.366], ["Zr", 0.3634, 0.0743, 0.6246], ["O", 0.2295, 0.0309, 0.8577], ["O", 0.8144, 0.5059, 0.8254], ["Si", 0.0364, 0.2902, 0.3495], ["Zr", 0.4249, 0.9241, 0.7448], ["O", 0.0846, 0.9757, 0.6645], ["O", 0.3879, 0.4392, 0.585], ["O", 0.3919, 0.0878, 0.3708], ["Si", 0.7789, 0.8848, 0.3806], ["Si", 0.6491, 0.031, 0.6624], ["O", 0.043, 0.1615, 0.8798], ["O", 0.7346, 0.814, 0.4329], ["Si", 0.0024, 0.4701, 0.2826], ["O", 0.7176, 0.1695, 0.6332], ["O", 0.693, 0.6653, 0.8072], ["Si", 0.2737, 0.8055, 0.5826], ["O", 0.3462, 0.2999, 0.4789], ["O", 0.2884, 0.1424, 0.5807], ["Zr", 0.1407, 0.7961, 0.4871], ["Zr", 0.2124, 0.681, 0.3468], ["O", 0.2222, 0.8456, 0.3643], ["O", 0.0384, 0.708, 0.8486], ["O", 0.7872, 0.9449, 0.7965], ["Si", 0.4777, 0.4749, 0.3267], ["O", 0.6906, 0.8637, 0.8872], ["O", 0.1653, 0.0393, 0.3667], ["O", 0.6936, 0.3643, 0.5898], ["Zr", 0.7357, 0.4285, 0.3464], ["O", 0.1773, 0.6602, 0.4772], ["O", 0.6287, 0.6882, 0.5533], ["Si", 0.0626, 0.2216, 0.7109], ["O", 0.6138, 0.4808, 0.3253], ["O", 0.982, 0.2971, 0.7096], ["O", 0.3529, 0.7086, 0.3018], ["O", 0.6409, 0.9112, 0.6333], ["O", 0.9004, 0.647, 0.3499], ["O", 0.9914, 0.0624, 0.5974], ["O", 0.498, 0.4781, 0.8769], ["O", 0.4367, 0.1584, 0.497], ["O", 0.7255, 0.061, 0.7144], ["O", 0.005, 0.9476, 0.2953], ["O", 0.1874, 0.293, 0.6796], ["O", 0.9471, 0.381, 0.4889], ["O", 0.3034, 0.2818, 0.8278], ["O", 0.769, 0.1427, 0.8261], ["O", 0.7558, 0.7845, 0.3362], ["Zr", 0.388, 0.4691, 0.5115], ["O", 0.0695, 0.1089, 0.5056], ["O", 0.8842, 0.6788, 0.7384], ["Zr", 0.7965, 0.8224, 0.8431], ["Si", 0.8509, 0.2348, 0.5013], ["Zr", 0.6564, 0.7499, 0.6252], ["H", 0.6547, 0.9007, 0.2959], ["H", 0.2908, 0.2997, 0.3158], ["H", 0.0184, 0.3659, 0.2196], ["H", 0.7264, 0.6205, 0.2312], ["H", 0.7604, 0.614, 0.9123], ["H", 0.5423, 0.5546, 0.8574], ["H", 0.8806, 0.4198, 0.8965], ["H", 0.9994, 0.1724, 0.9073]]}, "structure_after_r2scan": {"lattice_angstrom": [[12.271, 0.0, 0.0], [-6.135, 10.627, 0.0], [0.0, 0.0, 26.728]], "sites_fractional": [["Mo", 0.1615, 0.6782, 0.0683], ["Te", 0.8226, 0.3397, 0.0023], ["Te", 0.8207, 0.3405, 0.1352], ["Mo", 0.3243, 0.0086, 0.0684], ["Te", 0.9949, 0.681, 0.003], ["Te", 0.9939, 0.6758, 0.1361], ["Mo", 0.1605, 0.1771, 0.0687], ["Te", 0.8282, 0.8457, 0.0016], ["Te", 0.8238, 0.8434, 0.1366], ["Mo", 0.3284, 0.5086, 0.0667], ["Te", 0.9912, 0.1769, 0.0034], ["Te", 0.9923, 0.1772, 0.136], ["Mo", 0.4917, 0.8421, 0.0676], ["Te", 0.1586, 0.5096, 0.0008], ["Te", 0.1648, 0.5117, 0.1337], ["Mo", 0.4904, 0.3414, 0.0672], ["Te", 0.1574, 0.0092, 0.0014], ["Te", 0.16, 0.011, 0.1368], ["Mo", 0.6595, 0.6783, 0.0677], ["Te", 0.3245, 0.3403, 0.9994], ["Te", 0.3272, 0.344, 0.1354], ["Mo", 0.8237, 0.0089, 0.0691], ["Te", 0.4934, 0.6767, 0.9995], ["Te", 0.4922, 0.6757, 0.1349], ["Mo", 0.6551, 0.173, 0.0681], ["Te", 0.3253, 0.8432, 0.0003], ["Te", 0.3269, 0.8434, 0.1359], ["Mo", 0.8264, 0.5099, 0.0682], ["Te", 0.4897, 0.1735, 0.0004], ["Te", 0.4905, 0.1758, 0.1355], ["Mo", 0.9924, 0.8451, 0.07], ["Te", 0.66, 0.5102, 0.0009], ["Te", 0.6577, 0.5092, 0.134], ["Mo", 0.9913, 0.3441, 0.0691], ["Te", 0.6591, 0.0089, 0.0006], ["Te", 0.6561, 0.0079, 0.136], ["O", 0.9919, 0.917, 0.8372], ["O", 0.8212, 0.9335, 0.5274], ["Zr", 0.6389, 0.973, 0.852], ["Si", 0.246, 0.9753, 0.3874], ["O", 0.6607, 0.5847, 0.6325], ["O", 0.0849, 0.4162, 0.3155], ["Si", 0.0501, 0.0475, 0.3443], ["Si", 0.358, 0.6818, 0.6615], ["Si", 0.4514, 0.3536, 0.8401], ["Zr", 0.5187, 0.2746, 0.7264], ["Zr", 0.1336, 0.1268, 0.8288], ["O", 0.5363, 0.2253, 0.654], ["O", 0.9774, 0.7047, 0.4479], ["Si", 0.9605, 0.9844, 0.6483], ["O", 0.856, 0.4202, 0.3022], ["O", 0.4373, 0.3677, 0.6949], ["O", 0.3167, 0.0692, 0.6988], ["O", 0.3684, 0.3285, 0.3077], ["O", 0.5369, 0.8996, 0.7912], ["O", 0.9829, 0.4965, 0.6176], ["O", 0.1285, 0.8336, 0.7272], ["Zr", 0.8915, 0.7645, 0.3029], ["O", 0.5741, 0.9105, 0.4988], ["Zr", 0.6589, 0.8128, 0.4951], ["O", 0.5234, 0.1075, 0.5801], ["O", 0.9852, 0.4086, 0.2285], ["O", 0.9299, 0.9902, 0.3819], ["Zr", 0.6901, 0.5191, 0.5709], ["O", 0.8241, 0.1533, 0.4474], ["Si", 0.4237, 0.6119, 0.4056], ["O", 0.1164, 0.9078, 0.5346], ["O", 0.0529, 0.1906, 0.7717], ["Zr", 0.0511, 0.462, 0.6772], ["O", 0.3406, 0.8899, 0.5354], ["O", 0.3573, 0.7596, 0.7087], ["O", 0.8773, 0.6112, 0.5626], ["O", 0.8041, 0.4663, 0.4142], ["Zr", 0.1176, 0.4814, 0.4564], ["O", 0.5132, 0.7282, 0.3687], ["O", 0.5062, 0.0017, 0.6758], ["O", 0.8335, 0.8509, 0.6479], ["O", 0.3063, 0.9075, 0.8005], ["Si", 0.4814, 0.7113, 0.308], ["O", 0.8252, 0.6722, 0.2421], ["O", 0.6396, 0.2278, 0.3557], ["O", 0.4948, 0.1274, 0.7743], ["O", 0.2836, 0.5957, 0.4013], ["Si", 0.522, 0.1709, 0.396], ["O", 0.9148, 0.1787, 0.5393], ["O", 0.238, 0.5338, 0.6669], ["Zr", 0.8428, 0.1092, 0.7677], ["Zr", 0.1276, 0.8736, 0.814], ["O", 0.4746, 0.579, 0.2925], ["O", 0.2644, 0.8826, 0.6294], ["Si", 0.9092, 0.5977, 0.8677], ["O", 0.479, 0.254, 0.869], ["O", 0.3416, 0.7269, 0.606], ["O", 0.5375, 0.3946, 0.7889], ["O", 0.8887, 0.2186, 0.3451], ["Si", 0.4784, 0.2964, 0.478], ["O", 0.0834, 0.6158, 0.2909], ["O", 0.5326, 0.2974, 0.4213], ["O", 0.9565, 0.0783, 0.6915], ["O", 0.046, 0.5637, 0.3948], ["O", 0.4784, 0.6309, 0.4634], ["Zr", 0.3577, 0.4358, 0.6559], ["O", 0.709, 0.1912, 0.5193], ["O", 0.931, 0.5128, 0.9085], ["O", 0.0906, 0.1946, 0.3323], ["O", 0.1248, 0.7033, 0.5679], ["Si", 0.9358, 0.5982, 0.4058], ["O", 0.1434, 0.0265, 0.7637], ["O", 0.2324, 0.454, 0.5025], ["O", 0.584, 0.8263, 0.2743], ["Zr", 0.7381, 0.1263, 0.3853], ["Si", 0.0086, 0.6968, 0.7074], ["Si", 0.6356, 0.2274, 0.6116], ["O", 0.0447, 0.5875, 0.7187], ["O", 0.4292, 0.4893, 0.3842], ["Zr", 0.4215, 0.0798, 0.8452], ["Si", 0.9476, 0.0661, 0.5396], ["Si", 0.9896, 0.6265, 0.5981], ["O", 0.8407, 0.6759, 0.8923], ["O", 0.4709, 0.6454, 0.6591], ["O", 0.2336, 0.9609, 0.4484], ["O", 0.0882, 0.342, 0.4068], ["O", 0.6945, 0.4, 0.7225], ["Zr", 0.5328, 0.0458, 0.5081], ["Zr", 0.2171, 0.0799, 0.5133], ["O", 0.9928, 0.7037, 0.6479], ["O", 0.5156, 0.015, 0.8819], ["O", 0.5642, 0.0885, 0.4303], ["Si", 0.1687, 0.9817, 0.711], ["Zr", 0.7308, 0.5386, 0.7717], ["O", 0.5676, 0.4262, 0.5094], ["O", 0.7065, 0.9611, 0.3636], ["Zr", 0.3679, 0.0681, 0.6247], ["O", 0.2326, 0.0308, 0.8564], ["O", 0.8151, 0.5038, 0.8258], ["Si", 0.0403, 0.2917, 0.3518], ["Zr", 0.433, 0.9279, 0.7455], ["O", 0.0829, 0.9733, 0.6646], ["O", 0.3909, 0.4381, 0.5849], ["O", 0.3888, 0.0796, 0.3711], ["Si", 0.78, 0.8858, 0.3784], ["Si", 0.6478, 0.0298, 0.6613], ["O", 0.0444, 0.1598, 0.8798], ["O", 0.7346, 0.814, 0.4307], ["Si", 0.9988, 0.4641, 0.2846], ["O", 0.7201, 0.1698, 0.633], ["O", 0.6965, 0.6668, 0.805], ["Si", 0.2742, 0.8029, 0.584], ["O", 0.3448, 0.297, 0.4796], ["O", 0.2908, 0.1366, 0.5816], ["Zr", 0.1356, 0.7894, 0.4882], ["Zr", 0.2051, 0.6735, 0.3472], ["O", 0.2115, 0.839, 0.3647], ["O", 0.0403, 0.7065, 0.8459], ["O", 0.7947, 0.946, 0.7954], ["Si", 0.4693, 0.4673, 0.3277], ["O", 0.6929, 0.861, 0.8856], ["O", 0.1638, 0.0395, 0.3717], ["O", 0.6966, 0.3659, 0.5888], ["Zr", 0.7314, 0.4258, 0.3463], ["O", 0.1818, 0.6612, 0.478], ["O", 0.6264, 0.6836, 0.552], ["Si", 0.0605, 0.2189, 0.7113], ["O", 0.6048, 0.4726, 0.3269], ["O", 0.9779, 0.2929, 0.7111], ["O", 0.3465, 0.7034, 0.3031], ["O", 0.6413, 0.9109, 0.6316], ["O", 0.895, 0.641, 0.3529], ["O", 0.9908, 0.0589, 0.5967], ["O", 0.4929, 0.4807, 0.8726], ["O", 0.4359, 0.1557, 0.4973], ["O", 0.7176, 0.055, 0.7149], ["O", 0.0121, 0.9499, 0.2974], ["O", 0.1843, 0.293, 0.6793], ["O", 0.9481, 0.3794, 0.4904], ["O", 0.3033, 0.279, 0.8243], ["O", 0.7676, 0.1412, 0.8254], ["O", 0.7625, 0.7867, 0.3344], ["Zr", 0.3911, 0.4685, 0.5116], ["O", 0.0695, 0.1027, 0.505], ["O", 0.8917, 0.6783, 0.7397], ["Zr", 0.8002, 0.8215, 0.8429], ["Si", 0.8507, 0.2317, 0.5003], ["Zr", 0.6566, 0.7488, 0.624], ["H", 0.6517, 0.8923, 0.2932], ["H", 0.2801, 0.2942, 0.3149], ["H", 0.058, 0.4041, 0.2178], ["H", 0.7499, 0.6207, 0.2229], ["H", 0.7707, 0.6236, 0.9146], ["H", 0.5419, 0.5569, 0.8533], ["H", 0.8828, 0.4235, 0.9025], ["H", 0.0045, 0.1679, 0.9095]]}, "definitions": "The barrier for holes is the channel's valence edge less the insulator's, and that for electrons is the insulator's conduction edge less the channel's. By our own rule, the glass's valence edge passes over one filled level for every 20 anions, which in oxides usually puts it 0.2 to 0.7 eV under the highest, and with nitrogen can put it further. Its conduction edge passes over up to as many empty levels that are spread over fewer than ten atoms.", "run_times": ["r²SCAN and HSE06 on the channel in our DFT code, 2 runs (3 to 12 atoms): 17 to 235 s each on 16 vCPUs (AMD EPYC, Intel Xeon).", "melt, quench and vibrations of the glass with PET-MAD, 6 runs (108 atoms): 3,154 to 3,234 s each on 4 vCPUs (AMD EPYC).", "r²SCAN relaxation of the glass in our DFT code, 6 runs (108 atoms): 109 to 678 s each on 16 vCPUs (AMD EPYC, Intel Xeon).", "levels of the glass in our DFT code, once with HSE06 and twice with dielectric-dependent PBE0, 6 runs (108 atoms): 219 to 726 s each on 16 vCPUs (AMD EPYC, Intel Xeon).", "melt and quench of the film with PET-MAD, 16 runs (156 atoms): 1,976 to 2,989 s each on 4 vCPUs (AMD EPYC).", "relaxation of the sheet on the film with PET-MAD and D3, 16 runs (192 atoms): 530 to 849 s each on 4 vCPUs (AMD EPYC).", "r²SCAN+rVV10 relaxation of the stack in our DFT code, 16 runs (192 atoms): 101 to 195 s each on 16 vCPUs (AMD EPYC, Intel Xeon)."]}